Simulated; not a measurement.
{"formula": "BaCoOsO6", "space_group": "P312", "property": "a calculation that gave no result", "of": {"calculation": "magnetocrystalline anisotropy", "settings": {"functional": "r2SCAN", "self-consistent": false}}, "method": {"name": "magnetocrystalline anisotropy, for the crystal as relaxed in r²SCAN+U (U = 2.3 eV on Co)", "program": "dft"}, "notes": ["The remaining notes are on the crystal's structure and ground state.", "With spin–orbit coupling a gap in r²SCAN+U is usually too narrow, so it needn't be nearer the real one than the gap without.", "The magnetic orders were compared without spin–orbit coupling, which is strong on Os, and can change which is lowest.", "r²SCAN+U can choose the wrong magnetic order, or give one to a crystal that really has none."], "caution": "The crystal's structure or ground state is in some doubt; see the notes after the results.", "structure": {"cell": {"a": 5.085, "c": 5.664}, "sites": [["Ba", "1a", 0, 0, 0], ["Co", "1d", "1/3", "2/3", 0.5], ["Os", "1f", "2/3", "1/3", 0.5], ["O", "6l", -0.0006, 0.3942, 0.6864]], "relaxed_in": "r²SCAN+U (U = 2.3 eV on Co)", "starting_structure": "a calculated one from the Alexandria database"}, "ground_state": {"method": "r²SCAN+U", "program": "dft", "energy_above_hull_meV_per_atom": 27, "magnetic_order": "antiferromagnetic"}, "notes_on_the_results": {"notes": ["The anisotropy is not settled, since second variation couldn't be solved, and self-consistent runs alone aren't made for an order of so low a symmetry. The finest k-mesh has 75 points, with a smearing of 0.05 eV.", "The remaining notes are on the crystal's structure and ground state.", "The crystal has moments on Os, which has no U, and in our tests on such compounds the gap in r²SCAN+U was typically a third of HSE06's."]}, "run_times": {"this_calculation": ["r²SCAN single point with force-theorem magnetic anisotropy, stopped by an error (18 atoms, 75 k-points, spin-polarised): 2.2 min on 16 vCPUs (Intel Xeon).", "r²SCAN single point (18 atoms, 75 k-points, spin-polarised): 34 s on 16 vCPUs (Intel Xeon).", "pymatgen, Ewald sums of magnetic dipoles: 1 s on 4 vCPUs (AMD EPYC).", "Together these used 45 vCPU-minutes."]}}